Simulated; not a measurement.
{"formula": "Mn2CrSbO6", "space_group": "P2_1/c", "property": "infrared spectrum", "method": {"name": "r²SCAN+U (U = 1.7 eV on Mn and 1 eV on Cr), from the harmonic vibrations at Γ and the Born charges, with those charges from Berry phases, and with the electronic permittivity in HSE06", "program": "dft", "known_error": "In our tests of r²SCAN on 200 measured infrared and Raman lines of 41 crystals, half of the frequencies were within 1.6% and nine in ten within 7%, soft ones worst, but no intensity was compared with a measurement; none of those tests was on a magnet."}, "notes": ["In our tests HSE06's electronic permittivity was 5% below the measured one in MnO, and 7 to 25% below PBEsol+U's in four oxides.", "By symmetry, the optical modes are 12Ag + 12Bg, seen in Raman spectra alone; and 17Au + 16Bu, seen in infrared spectra alone.", "Only a few kinds of bond are examined in naming a mode's motion, so it may also stretch others.", "The lines are at their harmonic, transverse frequencies. Stability away from Γ wasn't calculated. Intensities are areas, averaged over directions and for a mole of the formula as it's written. A relative one has the largest as 100, and is null where symmetry forbids the line. Brackets give the direction of the field that is absorbed. Only the main shares of the kinetic energy are given.", "The values leave out spin–orbit coupling.", "The remaining notes are on the crystal's structure and ground state.", "In our tests on oxides, the gap in r²SCAN with a U missed measured ones by 0.5 eV on average, and was about as often too wide as too narrow.", "r²SCAN+U can choose the wrong magnetic order, or give one to a crystal that really has none."], "caution": "Some of these results are doubtful; see the notes after them.", "structure": {"cell": {"a": 5.225, "b": 5.375, "c": 9.17, "beta": 124.25}, "sites": [["Mn", "4e", 0.2334, 0.0517, 0.7471], ["Cr", "2a", 0, 0, 0], ["Sb", "2d", 0.5, 0, 0.5], ["O", "4e", 0.1291, 0.1915, 0.4395], ["O", "4e", 0.2472, 0.694, 0.4344], ["O", "4e", 0.3714, 0.0543, 0.2512]], "relaxed_in": "r²SCAN+U (U = 1.7 eV on Mn and 1 eV on Cr)", "starting_structure": "a measured one from the Crystallography Open Database"}, "values": {"infrared_active_lines": 33, "strongest_line_cm-1": 619, "its_intensity_km_per_mol": 1034, "total_intensity_km_per_mol": 7946, "highest_polar_longitudinal_frequency_cm-1": 757, "lines": [{"frequency_cm-1": 71, "symmetry": "Bu (⊥ b)", "relative_intensity": 29, "raman_active": false, "kinetic_energy": "O 55%, Mn 20%, Sb 20%"}, {"frequency_cm-1": 100, "symmetry": "Au (∥ b)", "relative_intensity": 2, "raman_active": false, "kinetic_energy": "Sb 37%, O 31%, Mn 30%"}, {"frequency_cm-1": 129, "symmetry": "Ag", "relative_intensity": null, "raman_active": true, "kinetic_energy": "Mn 68%, O 32%"}, {"frequency_cm-1": 134, "symmetry": "Au (∥ b)", "relative_intensity": 2, "raman_active": false, "kinetic_energy": "Mn 69%, O 20%"}, {"frequency_cm-1": 137, "symmetry": "Bu (⊥ b)", "relative_intensity": 12, "raman_active": false, "kinetic_energy": "Mn 66%, Sb 19%"}, {"frequency_cm-1": 137, "symmetry": "Ag", "relative_intensity": null, "raman_active": true, "kinetic_energy": "Mn 81%, O 19%"}, {"frequency_cm-1": 157, "symmetry": "Bg", "relative_intensity": null, "raman_active": true, "kinetic_energy": "Mn 70%, O 30%"}, {"frequency_cm-1": 158, "symmetry": "Au (∥ b)", "relative_intensity": 3, "raman_active": false, "kinetic_energy": "Mn 62%, O 21%"}, {"frequency_cm-1": 171, "symmetry": "Ag", "relative_intensity": null, "raman_active": true, "kinetic_energy": "Mn 69%, O 31%"}, {"frequency_cm-1": 172, "symmetry": "Bg", "relative_intensity": null, "raman_active": true, "kinetic_energy": "Mn 65%, O 35%"}, {"frequency_cm-1": 177, "symmetry": "Bu (⊥ b)", "relative_intensity": 17, "raman_active": false, "kinetic_energy": "Mn 39%, Sb 32%"}, {"frequency_cm-1": 185, "symmetry": "Au (∥ b)", "relative_intensity": 0, "raman_active": false, "kinetic_energy": "Sb 72%, Cr 15%"}, {"frequency_cm-1": 191, "symmetry": "Bu (⊥ b)", "relative_intensity": 18, "raman_active": false, "kinetic_energy": "Mn 53%, O 23%"}, {"frequency_cm-1": 200, "symmetry": "Au (∥ b)", "relative_intensity": 9, "raman_active": false, "kinetic_energy": "Mn 43%, O 32%, Sb 19%"}, {"frequency_cm-1": 206, "symmetry": "Bg", "relative_intensity": null, "raman_active": true, "kinetic_energy": "Mn 66%, O 34%"}, {"frequency_cm-1": 214, "symmetry": "Bg", "relative_intensity": null, "raman_active": true, "kinetic_energy": "Mn 74%, O 26%"}, {"frequency_cm-1": 226, "symmetry": "Au (∥ b)", "relative_intensity": 0, "raman_active": false, "kinetic_energy": "O 41%, Cr 24%, Mn 19%"}, {"frequency_cm-1": 248, "symmetry": "Au (∥ b)", "relative_intensity": 2, "raman_active": false, "kinetic_energy": "O 47%, Cr 38%"}, {"frequency_cm-1": 253, "symmetry": "Ag", "relative_intensity": null, "raman_active": true, "kinetic_energy": "Mn 54%, O 46%"}, {"frequency_cm-1": 263, "symmetry": "Bu (⊥ b)", "relative_intensity": 30, "raman_active": false, "kinetic_energy": "O 39%, Cr 25%, Sb 23%"}, {"frequency_cm-1": 267, "symmetry": "Bg", "relative_intensity": null, "raman_active": true, "kinetic_energy": "O 92%"}, {"frequency_cm-1": 275, "symmetry": "Bu (⊥ b)", "relative_intensity": 27, "raman_active": false, "kinetic_energy": "O 53%, Sb 28%"}, {"frequency_cm-1": 280, "symmetry": "Ag", "relative_intensity": null, "raman_active": true, "kinetic_energy": "O 79%, Mn 21%"}, {"frequency_cm-1": 285, "symmetry": "Au (∥ b)", "relative_intensity": 3, "raman_active": false, "kinetic_energy": "O 65%, Cr 25%"}, {"frequency_cm-1": 308, "symmetry": "Bu (⊥ b)", "relative_intensity": 0, "raman_active": false, "kinetic_energy": "Cr 52%, Sb 22%"}, {"frequency_cm-1": 311, "symmetry": "Ag", "relative_intensity": null, "raman_active": true, "kinetic_energy": "O 97%"}, {"frequency_cm-1": 323, "symmetry": "Bu (⊥ b)", "relative_intensity": 11, "raman_active": false, "kinetic_energy": "Cr 55%, Sb 23%, O 15%"}, {"frequency_cm-1": 326, "symmetry": "Au (∥ b)", "relative_intensity": 39, "raman_active": false, "kinetic_energy": "Sb 38%, O 30%, Cr 28%"}, {"frequency_cm-1": 334, "symmetry": "Bu (⊥ b)", "relative_intensity": 0, "raman_active": false, "kinetic_energy": "O 39%, Cr 27%, Mn 19%"}, {"frequency_cm-1": 335, "symmetry": "Au (∥ b)", "relative_intensity": 21, "raman_active": false, "kinetic_energy": "Cr 44%, O 21%, Mn 20%"}, {"frequency_cm-1": 361, "symmetry": "Au (∥ b)", "relative_intensity": 64, "raman_active": false, "kinetic_energy": "O 46%, Cr 40%"}, {"frequency_cm-1": 366, "symmetry": "Bg", "relative_intensity": null, "raman_active": true, "kinetic_energy": "O 93%"}, {"frequency_cm-1": 406, "symmetry": "Bg", "relative_intensity": null, "raman_active": true, "kinetic_energy": "O 96%"}, {"frequency_cm-1": 416, "symmetry": "Bu (⊥ b)", "relative_intensity": 65, "raman_active": false, "kinetic_energy": "O 64%, Cr 19%"}, {"frequency_cm-1": 422, "symmetry": "Ag", "relative_intensity": null, "raman_active": true, "kinetic_energy": "O 97%"}, {"frequency_cm-1": 426, "symmetry": "Au (∥ b)", "relative_intensity": 6, "raman_active": false, "kinetic_energy": "O 78%, Cr 16%"}, {"frequency_cm-1": 436, "symmetry": "Bu (⊥ b)", "relative_intensity": 96, "raman_active": false, "kinetic_energy": "O 66%, Cr 26%"}, {"frequency_cm-1": 454, "symmetry": "Bu (⊥ b)", "relative_intensity": 66, "raman_active": false, "kinetic_energy": "O 77%"}, {"frequency_cm-1": 465, "symmetry": "Au (∥ b)", "relative_intensity": 3, "raman_active": false, "kinetic_energy": "O 75%"}, {"frequency_cm-1": 472, "symmetry": "Bg", "relative_intensity": null, "raman_active": true, "kinetic_energy": "O 98%"}, {"frequency_cm-1": 477, "symmetry": "Ag", "relative_intensity": null, "raman_active": true, "kinetic_energy": "O 99%"}, {"frequency_cm-1": 480, "symmetry": "Ag", "relative_intensity": null, "raman_active": true, "kinetic_energy": "O 99%"}, {"frequency_cm-1": 481, "symmetry": "Bu (⊥ b)", "relative_intensity": 10, "raman_active": false, "kinetic_energy": "O 95%"}, {"frequency_cm-1": 522, "symmetry": "Bg", "relative_intensity": null, "raman_active": true, "kinetic_energy": "O 99%"}, {"frequency_cm-1": 554, "symmetry": "Au (∥ b)", "relative_intensity": 12, "raman_active": false, "kinetic_energy": "O 79%"}, {"frequency_cm-1": 562, "symmetry": "Ag", "relative_intensity": null, "raman_active": true, "kinetic_energy": "O 100%", "motion": "stretches Sb–O and Cr–O"}, {"frequency_cm-1": 572, "symmetry": "Au (∥ b)", "relative_intensity": 1, "raman_active": false, "kinetic_energy": "O 92%", "motion": "stretches Sb–O and Cr–O"}, {"frequency_cm-1": 588, "symmetry": "Bg", "relative_intensity": null, "raman_active": true, "kinetic_energy": "O 100%", "motion": "stretches Sb–O"}, {"frequency_cm-1": 590, "symmetry": "Bu (⊥ b)", "relative_intensity": 54, "raman_active": false, "kinetic_energy": "O 96%", "motion": "stretches Sb–O and Cr–O"}, {"frequency_cm-1": 593, "symmetry": "Ag", "relative_intensity": null, "raman_active": true, "kinetic_energy": "O 100%", "motion": "stretches Sb–O and Cr–O"}, {"frequency_cm-1": 610, "symmetry": "Bu (⊥ b)", "relative_intensity": 4, "raman_active": false, "kinetic_energy": "O 92%", "motion": "stretches Sb–O"}, {"frequency_cm-1": 619, "symmetry": "Au (∥ b)", "relative_intensity": 100, "raman_active": false, "kinetic_energy": "O 92%", "motion": "stretches Sb–O and Cr–O"}, {"frequency_cm-1": 643, "symmetry": "Au (∥ b)", "relative_intensity": 0, "raman_active": false, "kinetic_energy": "O 93%", "motion": "stretches Sb–O and Cr–O"}, {"frequency_cm-1": 654, "symmetry": "Bu (⊥ b)", "relative_intensity": 61, "raman_active": false, "kinetic_energy": "O 95%", "motion": "stretches Sb–O and Cr–O"}, {"frequency_cm-1": 664, "symmetry": "Bg", "relative_intensity": null, "raman_active": true, "kinetic_energy": "O 98%", "motion": "stretches Sb–O and Cr–O"}, {"frequency_cm-1": 722, "symmetry": "Ag", "relative_intensity": null, "raman_active": true, "kinetic_energy": "O 100%", "motion": "stretches Sb–O and Cr–O"}, {"frequency_cm-1": 725, "symmetry": "Bg", "relative_intensity": null, "raman_active": true, "kinetic_energy": "O 100%", "motion": "stretches Sb–O and Cr–O"}]}, "ground_state": {"method": "r²SCAN+U", "program": "dft", "energy_above_hull_meV_per_atom": 31, "magnetic_order": "antiferromagnetic"}, "notes_on_the_results": {"notes": ["The second strongest line, at 436 cm⁻¹, is 96% as strong as the strongest, so a small error could make them change places.", "The Born charges, as means over directions and each element's atoms, are 2.47 for Mn, 3.46 for Cr, 5.11 for Sb and −2.25 for O. A line's dipole needn't follow from the mean Born charges, since their principal values run from −3.18 to −1.60 for O."]}, "run_times": {"this_property": ["r²SCAN+U finite-difference Γ-point phonons with their ground state (40 atoms, 36 k-points, spin-polarised): 49 min on 16 vCPUs (AMD EPYC).", "r²SCAN+U single point with Berry-phase polarisation, 31 runs (40 atoms, 96 k-points, spin-polarised): 5.2 to 13 min each on 16 vCPUs (AMD EPYC), summing to 3.8 h.", "HSE06 single point (40 atoms, 12 k-points, spin-polarised): 75 s on 16 vCPUs (AMD EPYC).", "HSE06 DFPT permittivity and Born charges with their ground state (40 atoms, 12 k-points, spin-polarised): 32 min on 32 vCPUs (AMD EPYC).", "Together these used 92 vCPU-hours."]}}